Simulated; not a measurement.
{"formula": "PbCdGeO5", "space_group": "C2/c", "property": "electric field gradients and quadrupole couplings", "method": {"name": "r²SCAN", "program": "dft", "known_error": "In our tests on 74 crystals, 83 quadrupole couplings of various elements lay typically 10% from the measured ones, and within 25% four times in five, though small ones can be far off."}, "notes": ["The gradients are for atoms at rest. Vzz is the tensor's principal value of largest size. A coupling is the size of eQVzz/h, for the isotope's tabulated quadrupole moment Q (Stone, IAEA, INDC(NDS)-0833, 2021). A site's number counts its element's sites in the structure's order.", "Spin–orbit coupling is left out, which can move the gradients at and beside Pb. In our tests it moved some heavy elements' by next to nothing, and Bi's in Bi₂Se₃ by over half.", "We haven't compared a gradient at Pb with measurement, so the known error doesn't cover it.", "The remaining notes are on the crystal's structure and ground state.", "The gap of an oxide of Zn, Cd, In or tetravalent Sn in r²SCAN is often half the real one."], "caution": "Some of these results are doubtful; see the notes after them.", "structure": {"cell": {"a": 6.891, "b": 9.118, "c": 7.487, "beta": 113.32}, "sites": [["Pb", "4a", 0, 0, 0], ["Cd", "4e", 0, 0.34, 0.25], ["Ge", "4e", 0, 0.6783, 0.25], ["O", "4e", 0, 0.1012, 0.25], ["O", "8f", 0.1282, 0.211, 0.6381], ["O", "8f", 0.166, 0.4466, 0.9229]], "relaxed_in": "r²SCAN", "starting_structure": "a calculated one from the Alexandria database"}, "values": {"sites": {"Pb": {"Vzz_1e21_V_per_m2": -22.8, "asymmetry": 0.32}, "Cd": {"Vzz_1e21_V_per_m2": 17.5, "asymmetry": 0.61}, "Ge": {"Vzz_1e21_V_per_m2": -2.99, "asymmetry": 0.91, "isotope": "73Ge", "quadrupole_coupling_size_MHz": 14.2, "highest_NQR_line_MHz": 2.2}, "O1": {"Vzz_1e21_V_per_m2": -13.2, "asymmetry": 0.64, "Vzz_axis": "at 89° to its shortest bond (to Pb)", "isotope": "17O", "quadrupole_coupling_size_MHz": 8.15, "highest_NQR_line_MHz": 2.29}, "O2": {"Vzz_1e21_V_per_m2": 8.73, "asymmetry": 0.78, "Vzz_axis": "at 16° to its shortest bond (to Ge)", "isotope": "17O", "quadrupole_coupling_size_MHz": 5.4, "highest_NQR_line_MHz": 1.48}, "O3": {"Vzz_1e21_V_per_m2": 8.34, "asymmetry": 0.58, "Vzz_axis": "at 15° to its shortest bond (to Ge)", "isotope": "17O", "quadrupole_coupling_size_MHz": 5.16, "highest_NQR_line_MHz": 1.46}}}, "ground_state": {"method": "r²SCAN", "program": "dft", "energy_above_hull_meV_per_atom": 27, "magnetic_order": "none"}, "notes_on_the_results": {"notes": ["By Löwdin's projections, O1's p orbital along the axis of Vzz holds 1.89 electrons, and the two across it 1.58 each on average; O2's p orbital along the axis of Vzz holds 1.54 electrons, and the two across it 1.78 each on average; O3's p orbital along the axis of Vzz holds 1.53 electrons, and the two across it 1.78 each on average. These counts move charge from anions to cations, so they compare only between sites with like neighbours, and to about 0.03 electron. In our tests such counts followed large changes of a gradient, but not always those of about 10%.", "Where the asymmetry is near 1, Vzz's sign and axis say little."]}, "run_times": {"this_property": ["r²SCAN single point with electric field gradients (16 atoms, 175 k-points): 15 s on 16 vCPUs (Intel Xeon).", "r²SCAN single point (16 atoms, 175 k-points): 11 s on 16 vCPUs (Intel Xeon).", "Together these used 6.9 vCPU-minutes."]}}